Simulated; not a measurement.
{"formula": "Ag2MnSnS4", "space_group": "I-42m", "property": "electric field gradients and quadrupole couplings", "method": {"name": "r²SCAN", "program": "dft", "known_error": "In our tests on 74 crystals, none a known magnet or with a U, 83 quadrupole couplings lay typically 10% from the measured ones, but small ones can be far off, and in four salts with nearly degenerate d orbitals Fe's Mössbauer splittings were mostly 1.6 to 3 times too large."}, "notes": ["The gradients are for atoms at rest. Vzz is the tensor's principal value of largest size. A coupling is the size of eQVzz/h, for the isotope's tabulated quadrupole moment Q (Stone, IAEA, INDC(NDS)-0833, 2021).", "Spin–orbit coupling is left out, which can move the gradients at and beside Sn. In our tests it moved some heavy elements' by next to nothing, and Bi's in Bi₂Se₃ by over half.", "The gradients are those of the magnetic state, whose order, uneven filling of the orbitals or slight distortion can give a site a gradient or an asymmetry that the structure's symmetry forbids. Where it makes a site's atoms differ, the largest is given. An NQR line leaves out the hyperfine field of that order, which would split it.", "The remaining notes are on the crystal's structure and ground state.", "r²SCAN can choose the wrong magnetic order, or give one to a crystal that really has none."], "caution": "The crystal's structure or ground state is in some doubt; see the notes after the results.", "values": {"sites": {"Ag": {"Vzz_1e21_V_per_m2": -4.64, "asymmetry": 0.0}, "Mn": {"Vzz_1e21_V_per_m2": 2.31, "asymmetry": 0.01, "Vzz_axis": "along c", "isotope": "55Mn", "quadrupole_coupling_size_MHz": 18.4, "highest_NQR_line_MHz": 5.52}, "Sn": {"Vzz_1e21_V_per_m2": 1.78, "asymmetry": 0.05}, "S": {"Vzz_1e21_V_per_m2": 12.2, "asymmetry": 0.23, "isotope": "33S", "quadrupole_coupling_size_MHz": 20.5, "highest_NQR_line_MHz": 10.3}}}, "structure": {"cell": {"a": 5.613, "c": 11.971}, "sites": [["Ag", "4d", 0, 0.5, 0.25], ["Mn", "2a", 0, 0, 0], ["Sn", "2b", 0, 0, 0.5], ["S", "8i", 0.2502, 0.2502, 0.1165]], "relaxed_in": "r²SCAN", "starting_structure": "a calculated one from the Alexandria database"}, "ground_state": {"method": "r²SCAN", "program": "dft", "energy_above_hull_meV_per_atom": 13, "magnetic_order": "antiferromagnetic"}, "notes_on_the_results": {"notes": ["By Löwdin's projections, Mn's d orbitals hold 5.35 electrons, and dxy + dx²−y² − (dxz + dyz)/2 − dz² is +0.05, with z along the axis of Vzz. These counts move charge from anions to cations, so they compare only between sites with like neighbours, and to about 0.03 electron. A positive imbalance makes Vzz more positive, but uneven p orbitals, which aren't counted, often outweigh it.", "The remaining notes are on the crystal's structure and ground state.", "The crystal lies 13 meV per atom above another structure of this formula, one built by analogy with a form of Ag₂ZnSnS₄, in space group I-4.", "Without a U, the gap in r²SCAN of a compound with moments on an open d shell can be several times too narrow."]}, "run_times": {"this_property": ["r²SCAN single point with electric field gradients (16 atoms, 128 k-points, spin-polarised): 55 s on 16 vCPUs (AMD EPYC).", "r²SCAN single point (16 atoms, 128 k-points, spin-polarised): 73 s on 16 vCPUs (AMD EPYC).", "Together these used 34 vCPU-minutes."]}}